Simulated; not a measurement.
{"step": "Cu(hfac)(vtms)* → Cu(vtms)* + hfac*", "abbreviations": {"vtms": "vinyltrimethylsilane, SiC5H12", "hfac": "hexafluoroacetylacetonate, C5HO2F6"}, "face": "Cu(111)", "about": "Part of a network of reactions for the thermal atomic layer deposition of Cu on itself. The slab was cut from the crystal at rev-vdW-DF2's lattice (a = 3.608 Å), and is 6.2 Å thick, with its lowest 50% of atoms held. In rev-vdW-DF2's tests of this slab with Cl, CO and an adatom, a finer k-mesh than the energies' moved an energy of adsorption by up to 0.02 eV (1.4%), a wider cell (where the site was the same) by 0.03 eV (2.2%), and more held layers by 0.04 eV (3.0%), where the percentages are of those energies' mean size.", "method": "Plane-wave PAW DFT in our DFT code. rev-vdW-DF2 made the structures and vibrations, from starts that learned potentials proposed, and r²SCAN+rVV10, optB88-vdW and RPBE are single points on those structures. optB88-vdW is close kin to rev-vdW-DF2, so their agreement shows little, and RPBE has no dispersion, so it binds large fragments too weakly. A star marks what is adsorbed. Each fragment is alone in its cell on a clean face, where a film that grows is crowded and rough. Energies are electronic, with no zero-point energy unless they say so. The slab is Cu100, with its lowest 50 atoms held, in a cell of 1.41 nm² by 25 Å, with a dipole correction. Its k-mesh is 2×2 shifted for structures and 3×3 shifted for energies, which are extrapolated from a Gaussian smearing of 0.2 eV. Each energy had a search for lower electronic states. rev-vdW-DF2's also tested for a magnet, and the other methods have spin only where it found one. Wavenumbers are with the slab held still, so by the reduced mass the stretch of a bond to one of its atoms is too low, by up to about half where that atom is much the lighter. Reactants and products are each at their lowest found, and apart, from runs that aren't among those timed here. For a metal complex that any cycle doses, a whole silane, H2, O2, O3 and N2O, that is only among the forms in which it lands from the gas. Free molecules and solids were relaxed in rev-vdW-DF2 too, in cells and meshes of their own, and each method has one cutoff for them and the slab. Atoms count as bonded within 1.22 times the sum of their covalent radii plus 0.1 Å, and hollows of different stacking aren't told apart.", "search": "The learned potential PET-MAD began 32 scans, and refined the lowest, which it also tried at 24 other places. Another learned potential climbed from 32 copies of the lowest tops. DFT tried 3 of the lowest paths, and a lower one may exist. Moves between sites and conformers are taken to be faster than the step. One calculator jumped between all these structures, which is the likely cause of any warning on its trajectory's energy.", "known_errors": ["Against 15 barriers of small molecules on Ru, Rh, Ir and NiAl, derived from measurements (three are those of functionals that match molecular beams, one of them RPBE), the mean absolute error was 0.41 eV (46% of the mean size) in rev-vdW-DF2, 0.50 (55%) in r²SCAN+rVV10, 0.35 (39%) in optB88-vdW and 0.16 (18%) in RPBE. On average rev-vdW-DF2 put the 7 from the gas 0.56 eV (77%) too low, the 5 splittings on the surface 0.29 eV (31%) too low and the 3 recombinations 0.28 eV (22%) too high. In rev-vdW-DF2, 29 differences between them of over 0.2 eV (0.87 on average) were 58% off, and 86% had the right sign. So rev-vdW-DF2 missed our pass mark (0.2 eV and 25%, with differences under 50% off and 85% right in sign). RPBE met it. Trends between faces are barely tested. No measured case had a halogen, a precursor or a large ligand, or was on Mo or a silicide.", "In all 26 whole reactions that were checked against tabulated enthalpies (of metal halides, carbonyls and RuO₄), all four methods put the way from the gaseous precursor to the film too far uphill, by a mean 1.6 to 1.9 eV a molecule (47% to 57% of the mean size). Their spread doesn't show this error, and how it's shared among the steps is unknown.", "A random 162 steps were searched again on PET-MAD alone, about three times as hard and from another seed. In rev-vdW-DF2 its top was over 0.1 eV lower (about 14% of a typical barrier) in 24, and that much higher in 11. Only 10 of the lower ones were converged saddles that lead to the products, and those were at most 0.5 eV lower.", "As a test of the program alone, VASP made r²SCAN+rVV10 single points on the same structures for 1099 steps of smaller fragments without spin. Its barriers differed from our DFT code's by a mean 0.004 eV (0.6% of their mean size), and by at most 0.03."], "outcome": "The top is a saddle that was converged on DFT's forces, with a negative curvature along its mode. DFT relaxations from its two sides gave the structures before and after it. Those could stop at 0.05 eV/Å, so either may be a shelf and no true minimum.", "top_above_the_reactants_eV": {"rev-vdW-DF2": 0.12, "r²SCAN+rVV10": 0.09, "optB88-vdW": 0.13, "RPBE": 0.02, "range": "0.11 eV, of values near zero (0.04 eV without RPBE)"}, "top_above_the_free_molecule_eV": {"rev-vdW-DF2": -1.09, "r²SCAN+rVV10": -1.59, "optB88-vdW": -1.44, "RPBE": 0.83, "range": "2.42 eV, 196% of their mean size (0.50 eV without RPBE)", "signs": "differ, but only by RPBE's"}, "reaction_energy_eV": {"rev-vdW-DF2": 0.3, "r²SCAN+rVV10": 0.18, "optB88-vdW": 0.41, "RPBE": 0.07, "range": "0.34 eV, 142% of their mean size (0.23 eV without RPBE)", "signs": "agree"}, "rates": {"about": "By transition-state theory, at kT/h over the highest in free energy of the top and the two sides, with no tunnelling, diffusion or count of equivalent paths. Where two fragments meet, a constant is per site, and is to be multiplied by both coverages. The adsorbate's atoms vibrate harmonically on a rigid slab, with imaginary modes and those under 50 cm⁻¹ raised to that, which understates the entropy of what is loosely bound.", "°C": [200, 300, 400], "forward": {"rev-vdW-DF2_zero_point_change_to_the_top_eV": -0.02, "rev-vdW-DF2_prefactor_over_the_top_at_300_°C_per_s": "5.4e+12", "log10_rate_constant_per_s": {"rev-vdW-DF2": [10.7, 11.3, 11.7], "r²SCAN+rVV10": [11.9, 12.1, 12.2], "optB88-vdW": [9.4, 10.3, 10.9], "RPBE": [12.7, 12.7, 12.8], "range": [3.3, 2.4, 1.9], "range_without_RPBE": [2.5, 1.8, 1.3]}}, "backward": {"rev-vdW-DF2_zero_point_change_to_the_top_eV": 0.0, "rev-vdW-DF2_prefactor_over_the_top_at_300_°C_per_s": "1.2e+12", "log10_rate_constant_per_s": {"rev-vdW-DF2": [13.0, 13.1, 13.1], "r²SCAN+rVV10": [13.0, 12.8, 12.7], "optB88-vdW": [13.0, 13.1, 13.1], "RPBE": [12.6, 12.5, 12.4], "range": [0.4, 0.6, 0.7], "range_without_RPBE": [0.0, 0.3, 0.4]}}, "from_the_gas": {"about": "Of an ideal gas that is trapped at every collision, and then either leaves or takes this step, on 15 sites a nm².", "collisions_per_site_and_s_at_10_Pa": [4200.0, 3800.0, 3500.0], "log10_chance_per_collision": {"rev-vdW-DF2": [0.0, 0.0, 0.0], "r²SCAN+rVV10": [0.0, 0.0, 0.0], "optB88-vdW": [0.0, 0.0, 0.0], "RPBE": [-14.0, -12.3, -11.1], "range": [14.0, 12.3, 11.1], "range_without_RPBE": [0.0, 0.0, 0.0]}}}, "in_rev-vdW-DF2": {"apart": {"Cu(hfac)(vtms)*": "Cu to 3 Cu", "Cu(vtms)*": "Cu to 3 Cu", "hfac*": "O to 2 Cu (×2)"}, "along_the_path": {"before": {"eV_against_the_top_on_the_structures_mesh": 0.0, "parting_Cu1–O25_Å": 2.21, "bonded": "Cu to 3 Cu; O to 1 Cu (×2)"}, "top": {"eV_against_the_top_on_the_structures_mesh": 0.0, "parting_Cu1–O25_Å": 2.42, "bonded": "Cu to 3 Cu; O to 1 Cu (×2)"}, "after": {"eV_against_the_top_on_the_structures_mesh": -0.03, "parting_Cu1–O25_Å": 3.21, "bonded": "Cu to 3 Cu; O to 1 Cu (×2)"}}, "at_the_top": {"bonds_to_the_slab_Å": {"Cu1–Cu(s)": [2.44, 2.44, 2.54], "O20–Cu(s)": [2.04], "O25–Cu(s)": [2.12]}, "own_bonds_Å": {"Cu1–C2": 2.09, "Cu1–C5": 2.1, "C2–C5": 1.38, "C5–Si7": 1.9, "Si7–C8": 1.88, "Si7–C12": 1.88, "Si7–C16": 1.88, "O20–C21": 1.26, "C21–C22": 1.41, "C22–C24": 1.4, "C24–O25": 1.27, "C24–C26": 1.55, "C26–F27": 1.34, "C26–F28": 1.37, "C26–F29": 1.35, "C21–C30": 1.55, "C30–F31": 1.36, "C30–F32": 1.35, "C30–F33": 1.35}, "bader_charge_e": -0.51, "bader_charges_e": {"Cu1": 0.36, "C2": -0.11, "C5": -0.72, "Si7": 2.79, "C8": -0.73, "C12": -0.72, "C16": -0.7, "O20": -1.13, "C21": 0.86, "C22": -0.04, "C24": 0.82, "O25": -1.14, "C26": 1.73, "F27": -0.64, "F28": -0.62, "F29": -0.63, "C30": 1.73, "F31": -0.64, "F32": -0.63, "F33": -0.63}, "work_function_eV": {"clean": 5.04, "with_it": 4.62}, "d_band_centre_of_the_bonded_atoms_when_clean_eV": -2.45, "largest_move_of_a_slab_atom_Å": 0.12, "wavenumbers_cm-1": "20i 16 21 25 27 30 35 41 42 48 56 59 69 87 94 106 109 135 147 148 162 166 170 181 198 207 220 226 229 249 283 307 311 328 343 381 413 427 486 501 544 554 560 601 627 640 663 679 683 694 706 742 745 752 773 807 831 833 837 911 942 961 1013 1038 1047 1067 1117 1132 1138 1196 1231 1233 1235 1243 1250 1348 1388 1394 1395 1405 1410 1416 1424 1497 1510 1554 2908 2910 2940 2981 2982 2999 3006 3010 3014 3020 3029 3088 3127", "structure_Å": "Cu1 0.00 0.00 1.95; C2 -0.87 1.05 3.54; H3 -0.75 2.10 3.25; H4 -1.91 0.69 3.58; C5 0.19 0.31 4.03; H6 -0.06 -0.68 4.44; Si7 1.92 0.99 4.40; C8 3.25 -0.10 3.65; H9 3.17 -0.13 2.55; H10 3.18 -1.14 4.02; H11 4.24 0.29 3.91; C12 2.04 2.74 3.73; H13 1.86 2.77 2.64; H14 3.04 3.15 3.90; H15 1.32 3.42 4.20; C16 2.07 0.98 6.27; H17 3.05 1.37 6.58; H18 1.29 1.61 6.74; H19 1.97 -0.04 6.67; O20 -2.74 -2.51 2.12; C21 -2.51 -3.26 3.10; C22 -1.27 -3.66 3.63; H23 -1.27 -4.33 4.49; C24 -0.04 -3.20 3.16; O25 0.19 -2.40 2.20; C26 1.21 -3.67 3.94; F27 2.33 -3.60 3.19; F28 1.40 -2.87 5.04; F29 1.10 -4.94 4.40; C30 -3.78 -3.84 3.78; F31 -4.21 -4.94 3.10; F32 -3.58 -4.22 5.07; F33 -4.79 -2.94 3.78; Cu(s) -1.29 -0.47 -0.06; Cu(s) 1.30 -0.49 -0.06; Cu(s) 0.00 1.68 0.05; Cu(s) -2.56 -2.74 0.10; Cu(s) 0.01 -2.73 0.12"}}, "notes": ["Whatever has over nine atoms other than H is in a wider cell than the rest. Each energy is taken against its own cell's clean slab.", "In RPBE the reactant lies above the free molecule at this structure, so that method's rates here mean little.", "In rev-vdW-DF2, r²SCAN+rVV10, optB88-vdW, RPBE the top lies below the reactants or the products, so the barrier is only the rise to the higher of those."], "notes_on_the_results": {"doubts": ["The minimum just after the top lies 0.21 eV below the products apart, so the way back from there is that much higher."]}, "run_times": ["a search for a fragment's poses with the learned potential PET-MAD (133 atoms): 3,437 s on 16 vCPUs (AMD EPYC).", "a search for a step's saddles with the learned potential PET-MAD (133 atoms): 1,757 s on 16 vCPUs (AMD EPYC).", "rev-vdW-DF2 search for a saddle and its ends in our DFT code, with the learned potential PET-MAD choosing the steps, 2 runs (133 atoms): 612 to 4,096 s each on 16 vCPUs (AMD EPYC, Intel Xeon).", "rev-vdW-DF2 relaxation of a slab in our DFT code (100 atoms): 52 s on 16 vCPUs (AMD EPYC).", "rev-vdW-DF2 single point on a slab in our DFT code, with a search for lower electronic states, 2 runs (100 atoms): 39 to 812 s each on 16 vCPUs (AMD EPYC, Intel Xeon).", "r²SCAN+rVV10 single point on a slab in our DFT code, with a search for lower electronic states, 2 runs (100 to 133 atoms): 264 to 987 s each on 16 vCPUs (AMD EPYC, Intel Xeon).", "optB88-vdW single point on a slab in our DFT code, with a search for lower electronic states, 2 runs (100 to 133 atoms): 120 to 194 s each on 16 vCPUs (AMD EPYC, Intel Xeon).", "RPBE single point on a slab in our DFT code, with a search for lower electronic states, 2 runs (100 to 133 atoms): 118 to 176 s each on 16 vCPUs (AMD EPYC, Intel Xeon).", "searches for saddles and their ends with a learned potential, and not DFT (133 atoms): 38 s on one shared H100.", "a run of our DFT code that needed more memory (133 atoms): 729 s on 16 vCPUs (AMD EPYC).", "rev-vdW-DF2 single point on a slab in our DFT code, with a search for lower electronic states (133 atoms): 446 s on 32 vCPUs (AMD EPYC).", "rev-vdW-DF2 force constants of an adsorbate by finite differences in our DFT code, 6 runs (133 atoms): 783 to 4,395 s each on 16 vCPUs (AMD EPYC, Intel Xeon)."]}